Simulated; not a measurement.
{"formula": "K2AgCdCl5", "space_group": "Cmc2_1", "property": "band gap", "method": {"name": "HSE06, without phonons or spin–orbit coupling, but for the values that name the coupling", "program": "dft", "known_error": "In our tests on 80 compounds of Cu or Ag, HSE06 missed the measured gap by 0.35 eV on average, and was usually too narrow."}, "notes": ["Coordinates of k are in the reciprocal axes of the conventional cell."], "caution": "The crystal's structure or ground state is in some doubt; see the notes after the results.", "values": {"band_gap_eV": 3.67, "gap_type": "direct", "valence_top_at": "Γ", "conduction_bottom_at": "Γ", "least_direct_gap_eV": 3.67, "band_gap_with_spin_orbit_eV": 3.61}, "structure": {"cell": {"a": 4.038, "b": 17.599, "c": 12.905}, "sites": [["K", "4a", 0, 0.1064, 0], ["K", "4a", 0, 0.1342, 0.3829], ["Ag", "4a", 0, 0.4773, 0.2313], ["Cd", "4a", 0, 0.2116, 0.6722], ["Cl", "4a", 0, 0.0665, 0.6283], ["Cl", "4a", 0, 0.2792, 0.0336], ["Cl", "4a", 0, 0.3061, 0.3074], ["Cl", "4a", 0, 0.3584, 0.6878], ["Cl", "4a", 0, 0.4932, 0.9176]], "relaxed_in": "r²SCAN+rVV10", "starting_structure": "a calculated one from the Alexandria database"}, "ground_state": {"method": "r²SCAN+rVV10", "program": "dft", "energy_above_hull_meV_per_atom": 18, "band_gap_eV": 2.68, "magnetic_order": "none"}, "notes_on_the_results": {"notes": ["The valence bands are as high at the zone-boundary point k = (0, 1, 0), to within 0.01 eV.", "The gap with spin–orbit coupling is HSE06's, less the 0.06 eV that the coupling takes from the gap in r²SCAN on this structure.", "The remaining notes are on the crystal's structure and ground state.", "The crystal's relaxation moved far from the starting structure."]}, "run_times": {"this_property": ["HSE06 single point with band energies (18 atoms, 24 k-points, bands at 2 k-points): 65 s on 16 vCPUs (Intel Xeon).", "r²SCAN single point (18 atoms, 24 k-points): 26 s on 4 vCPUs (Intel Xeon).", "r²SCAN single point (18 atoms, 120 k-points): 27 s on 16 vCPUs (Intel Xeon).", "r²SCAN single point with band energies (18 atoms, 24 k-points, bands at 48 k-points): 22 s on 16 vCPUs (Intel Xeon).", "r²SCAN single point with band energies (18 atoms, 24 k-points, bands at 8 k-points): 33 s on 4 vCPUs (Intel Xeon).", "r²SCAN+SOC single point with band energies (18 atoms, 24 k-points, with a search for the band edges over many further k-points): 1.8 min on 16 vCPUs (Intel Xeon).", "Together these used 63 vCPU-minutes.", "Of these, the runs added for a study of the band edges with spin–orbit coupling (methods run: r²SCAN, r²SCAN+SOC) used 45 vCPU-minutes.", "A calculation may also rest on runs that weren't added for it."]}}